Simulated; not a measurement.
{"formula": "MgMn2O4", "space_group": "Cm", "property": "band gap and magnetic moments under pressure", "method": {"name": "r²SCAN+U (U = 1.7 eV on Mn), from cells of slightly less and more volume with the shape and atoms relaxed, at 0 K", "program": "dft", "known_error": "In our tests of r²SCAN on nine mostly stiff crystals without moments, the gap's dE/d ln V was on average 1.0 eV from the measured one and its dE/dP 7 meV per GPa, though a soft crystal's error per GPa can be many times that, and those tests say nothing of a magnet's slopes."}, "notes": ["The remaining notes are on the crystal's structure and ground state.", "In our tests on oxides, the gap in r²SCAN with a U missed measured ones by 0.5 eV on average, and was about as often too wide as too narrow.", "r²SCAN+U can choose the wrong magnetic order, or give one to a crystal that really has none."], "caution": "Some of these results are doubtful; see the notes after them.", "structure": {"cell": {"a": 10.19, "b": 6.014, "c": 6.002, "beta": 125.16}, "sites": [["Mg", "2a", 0, 0, 0], ["Mg", "2a", 0.3756, 0, 0.6034], ["Mn", "2a", -0.0001, 0, 0.5021], ["Mn", "2a", 0.6223, 0, 0.3965], ["Mn", "4b", 0.2491, 0.2497, 0.0013], ["O", "2a", 0.2278, 0, 0.714], ["O", "2a", 0.2447, 0, 0.2005], ["O", "2a", 0.7564, 0, 0.8075], ["O", "2a", 0.773, 0, 0.2867], ["O", "4b", 0.0136, 0.2249, 0.7494], ["O", "4b", 0.4838, 0.2796, 0.2508]], "relaxed_in": "r²SCAN+U (U = 1.7 eV on Mn)", "starting_structure": "a calculated one from the Alexandria database"}, "values": {"gap_slope_with_pressure_meV_per_GPa": 2.9, "gap_slope_with_log_volume_eV": -0.47, "least_direct_gap_slope_with_log_volume_eV": 0.04, "log_moment_slope_with_log_volume": 0.23, "hydrostatic_bulk_modulus_GPa": 163}, "measured": ["Measured on MgMn2O4 (tetragonal spinel, I41/amd): bulk modulus 156 GPa (high-pressure synchrotron powder XRD).", "Measured on MgMn2O4 (tetragonal spinel, I41/amd): bulk modulus 155.1 GPa (high-pressure synchrotron powder XRD)."], "ground_state": {"method": "r²SCAN+U", "program": "dft", "energy_above_hull_meV_per_atom": 18, "band_gap_eV": 0.79, "magnetic_order": "antiferromagnetic"}, "notes_on_the_results": {"notes": ["With 2% less and more volume (steps of 0.02 in ln V), and the shape and atoms relaxed, in the same magnetic order, the pressure changes by +3.41 and −3.12 GPa, which is a bulk modulus of 163 GPa. Each 1% of volume changes a by 0.33%, b by 0.34% and c by 0.38%, and the angles too.", "The r²SCAN+U gap changes by +9 meV when squeezed and by −10 meV when stretched, so dE/d ln V is −0.47 eV and dE/dP is 2.9 meV per GPa.", "The least direct gap changes by −1 meV when squeezed and by +1 meV when stretched, so its dE/d ln V is 0.04 eV and its dE/dP is −0.3 meV per GPa.", "The integral of the spin density's size, which is 1.18 μB per atom, changes by −0.45% when squeezed and by +0.47% when stretched, so d ln m/d ln V is 0.23.", "A slope of under 1 eV in the volume is within the method's error, so even its sign is unsure.", "The remaining notes are on the crystal's structure and ground state.", "The crystal lies 18 meV per atom above another structure of this formula, a measured one (COD 1528844) in space group I4_1/amd."]}, "run_times": {"this_property": ["r²SCAN+U relaxation in a fixed cell, 7 runs (28 atoms, 120 k-points, spin-polarised): from 36 s (2 steps) to 94 s (5 steps) on 16 vCPUs (AMD EPYC), summing to 7.6 min.", "r²SCAN+U single point with band energies, 3 runs (28 atoms, 120 k-points, bands at 41 k-points, spin-polarised): 36 to 37 s each on 16 vCPUs (AMD EPYC), summing to 1.8 min.", "Together these used 2.5 vCPU-hours."]}}